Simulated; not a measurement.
{"formula": "Th3Ga2", "space_group": "P4/mbm", "property": "electric field gradients and quadrupole couplings", "method": {"name": "r²SCAN", "program": "dft", "known_error": "These runs use the DFT code's usual PAW data, as the ground state did."}, "notes": ["The gradients are for atoms at rest. Vzz is the tensor's principal value of largest size. A coupling is the size of eQVzz/h, for the isotope's tabulated quadrupole moment Q (Stone, IAEA, INDC(NDS)-0833, 2021). A site's number counts its element's sites in the structure's order.", "Spin–orbit coupling is left out, which can move the gradients at and beside Th. In our tests it moved some heavy elements' by next to nothing, and Bi's in Bi₂Se₃ by over half.", "We haven't compared a gradient at Th1 and Th2 with measurement, so the known error doesn't cover it.", "The gradients are those of the magnetic state, whose order, uneven filling of the orbitals or slight distortion can give a site a gradient or an asymmetry that the structure's symmetry forbids. Where it makes a site's atoms differ, the largest is given. An NQR line leaves out the hyperfine field of that order, which would split it."], "caution": "Some of these results are doubtful; see the notes after them.", "values": {"sites": {"Th1": {"Vzz_1e21_V_per_m2": 29.8, "asymmetry": 0.0, "isotope": "229Th", "quadrupole_coupling_size_MHz": 2241, "highest_NQR_line_MHz": 672}, "Th2": {"Vzz_1e21_V_per_m2": 39.1, "asymmetry": 0.15, "isotope": "229Th", "quadrupole_coupling_size_MHz": 2944, "highest_NQR_line_MHz": 879}, "Ga": {"Vzz_1e21_V_per_m2": -2.23, "asymmetry": 0.63, "Vzz_axis": "at right angles to c", "isotope": "69Ga", "quadrupole_coupling_size_MHz": 9.21, "highest_NQR_line_MHz": 4.9}}}, "structure": {"cell": {"a": 7.97, "c": 4.284}, "sites": [["Th", "2a", 0, 0, 0], ["Th", "4h", 0.1773, 0.6773, 0.5], ["Ga", "4g", 0.3836, 0.8836, 0]], "relaxed_in": "r²SCAN", "starting_structure": "a measured one from the Crystallography Open Database"}, "ground_state": {"method": "r²SCAN", "program": "dft", "energy_above_hull_meV_per_atom": 29, "magnetic_order": "ferromagnetic", "kind_of_order_is_decided_in_this_method": false}, "notes_on_the_results": {"notes": ["By Löwdin's projections in the DFT code, Ga's p orbital along the axis of Vzz holds 0.82 electrons, and the two across it 0.77 each on average. These counts move charge from anions to cations, so they compare only between sites with like neighbours, and to about 0.03 electron. In our tests an imbalance of under 0.2 electron followed the gradient poorly.", "At Th1 and Th2, a coarser mesh of k-points may change the gradient by up to a quarter, or by 0.04 × 10²¹ V/m² where it is small.", "The remaining notes are on the crystal's structure and ground state.", "Learned potentials relaxed some other structures of this formula and put them higher, and DFT didn't calculate them, so one may still be lower.", "The magnetic order is undecided, since the lowest states are too close to rank with confidence. DFT often gives a metal weak moments that the real one lacks, so this one's may not be real."]}, "run_times": {"this_property": ["r²SCAN single point with electric field gradients (10 atoms, 1,440 k-points, spin-polarised): 70 s on 16 vCPUs (Intel Xeon).", "r²SCAN single point with electric field gradients on a coarser k-mesh as a check (10 atoms, 640 k-points, spin-polarised): 8.5 min on 4 vCPUs (Intel Xeon).", "r²SCAN single point, 2 runs (10 atoms, 350 k-points, spin-polarised): 35 to 38 s each on 16 vCPUs (AMD EPYC).", "Together these used 72 vCPU-minutes."]}}